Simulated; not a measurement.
{"material": "amorphous Ge₄₅Se₅₅", "family": "infrared chalcogenide glasses", "design": {"base": "Se", "second": "Ge", "second_percent": 45, "third": null, "third_percent": 0, "fourth": null, "fourth_percent": 0}, "nominal_atomic_percent": {"Ge": 45.0, "Se": 55.0}, "method": "One cell of this glass, which learned potentials quenched from the melt and DFT then relaxed. One cell's values scatter about the glass's. The melts were cooled under a load, which was chosen to bring six trial glasses near their measured densities. So fast a quench leaves more disorder than a real glass has, and the composition may really crystallise or unmix. VASP then calculated the cells in r²SCAN+rVV10 at one k-point, without spin. A cell counts as relaxed if no force is over 0.15 eV/Å. A learned potential proposes how the ions follow a strain or a field, and directions in which it slides are pinned. That can leave one cell's modulus a fifth too high. The moduli are Voigt's averages, an upper bound. Neighbours are counted within 0.4 Å of the sum of their covalent radii but not across four-membered rings, and their means are over the atoms. The mean bond length averages each kind of bond's median. The formation energy is from the elements' crystals and molecules, whose runs had their own cutoff and k-meshes, with no correction. The electrons' responses are plain r²SCAN's. The spectrum is of independent electrons on a finer mesh, with the empty bands raised by HSE06's shift. Tauc's line is fitted where α is 100,000 to 400,000 per cm. The index is at 1550 nm, from that spectrum alone. The index leaves out the defects' absorption, below the Tauc gap or under 0.25 eV in r²SCAN. A nearly gapless cell's index can be a fifth from the others'.", "check_against_measurements": {"summary": "Against measurements on chalcogenide films and glasses, this method's mean error, and its root-mean-square error in a change, were: density 3% low and 4% (32 cases, and 1 with no value); Young's modulus 14% low and 20% (32 cases); index 7% high and 11% (18 cases); dielectric constant κ 4% high and 24% (8 cases, and 2 with no value); Tauc gap 22% low and 29% (27 cases). Over amorphous materials of all sorts, they were 1% high and 2% for 50 bond lengths, and 1% high and 13% for 53 coordination numbers. Between like materials the Tauc gap did no better than predicting no change. There were too few cases to judge dielectric constant κ. No formation energy or thermal conductivity was compared.", "properties": {"density": {"bar": "met", "least_change_taken_as_resolved": "10%"}, "Young's modulus": {"bar": "missed, with an error in a change of 20%, against a bar of 13% and 44% for predicting no change", "least_change_taken_as_resolved": "22%"}, "refractive index": {"bar": "missed, with an error in a change of 11%, against a bar of 3.5% and 22% for predicting no change", "least_change_taken_as_resolved": "13%"}, "mean bond length": {"bar": "missed, with an error in a change of 2.7% among films, against a bar of 2% and 22% for predicting no change", "least_change_taken_as_resolved": "4%"}, "mean coordination number": {"bar": "missed, with an error in a change of 13% (15% among films), against a bar of 10% and 69% for predicting no change", "least_change_taken_as_resolved": "17%"}}, "failed": {"Tauc gap, between like materials": "an error in a change of 29%, against a bar of 9% and 24% for predicting no change"}}, "atoms_in_the_cell": {"Ge": 45, "Se": 55}, "density_g_per_cm3": 4.557, "youngs_modulus_gpa": 19.734, "mean_coordination": 2.9, "mean_bond_length_angstrom": 2.476, "formation_energy_ev_per_atom": -0.145, "static_dielectric_constant": 16.552, "refractive_index": 3.051, "tauc_gap_ev": 1.138, "bulk_modulus_gpa": 18.578, "shear_modulus_gpa": 7.458, "electronic_dielectric_constant": 8.651, "hse06_gap_between_levels_at_gamma_ev": 1.289, "failures": [], "structure_from_the_learned_potential": {"cubic_cell_side_angstrom": 13.937, "positions_angstrom": {"Ge": [[11.975, 6.178, 11.572], [2.013, 12.464, 4.639], [0.286, 0.325, 1.075], [3.915, 1.025, 9.224], [10.441, 5.491, 0.561], [7.196, 2.832, 3.97], [13.387, 7.112, 8.354], [7.067, 11.45, 5.037], [5.837, 2.739, 1.198], [4.264, 13.059, 7.543], [7.097, 5.528, 7.115], [3.468, 6.724, 7.288], [0.066, 9.424, 5.476], [5.259, 7.749, 0.104], [6.332, 3.241, 6.272], [10.093, 13.586, 8.663], [0.572, 6.199, 11.732], [10.345, 4.615, 4.092], [8.09, 8.911, 2.728], [2.752, 4.877, 0.767], [3.109, 11.841, 1.173], [7.453, 1.832, 9.528], [11.325, 3.406, 7.343], [0.724, 11.528, 11.959], [7.066, 8.266, 11.648], [9.019, 9.562, 8.486], [11.066, 13.434, 0.226], [5.41, 3.443, 12.048], [13.04, 0.388, 6.987], [6.652, 7.192, 9.343], [3.151, 9.228, 6.421], [12.583, 12.739, 11.503], [6.837, 11.284, 10.089], [12.9, 9.238, 0.012], [2.049, 8.128, 12.425], [12.725, 3.821, 3.784], [8.692, 12.229, 2.327], [2.506, 9.354, 2.534], [3.009, 4.204, 7.19], [2.811, 12.585, 11.254], [10.698, 10.569, 4.795], [0.633, 3.571, 6.946], [12.996, 4.928, 0.881], [10.297, 4.173, 9.59], [4.042, 5.227, 3.905]], "Se": [[8.527, 9.347, 5.244], [4.677, 8.031, 2.367], [1.044, 9.884, 7.553], [13.361, 5.562, 6.414], [5.281, 9.628, 12.569], [1.996, 13.709, 6.639], [3.742, 11.447, 9.4], [4.061, 2.966, 5.371], [8.796, 9.859, 11.088], [8.378, 12.032, 8.02], [12.202, 13.388, 2.271], [1.992, 0.773, 10.646], [1.812, 7.963, 4.624], [3.792, 2.571, 0.025], [6.488, 9.463, 8.306], [7.429, 3.065, 13.481], [10.895, 6.578, 9.431], [0.103, 2.196, 4.999], [12.395, 2.712, 1.674], [5.37, 6.627, 5.573], [11.176, 3.924, 11.791], [11.052, 11.474, 12.802], [4.103, 3.396, 9.116], [6.636, 11.077, 2.408], [7.555, 7.167, 13.747], [5.739, 0.947, 10.944], [13.888, 11.372, 4.13], [7.813, 4.168, 9.812], [13.688, 9.41, 11.476], [10.322, 6.577, 2.781], [0.961, 5.52, 9.499], [6.039, 1.059, 2.834], [4.348, 6.685, 9.541], [12.182, 12.537, 9.114], [4.219, 12.866, 13.135], [13.443, 2.27, 8.632], [0.815, 4.193, 13.155], [2.361, 13.857, 2.692], [10.873, 7.612, 13.14], [0.685, 11.69, 0.377], [8.849, 13.148, 4.454], [1.039, 7.815, 0.751], [9.466, 5.233, 6.233], [12.267, 0.899, 12.605], [6.193, 4.709, 2.646], [8.77, 13.85, 0.584], [11.92, 8.423, 5.398], [9.369, 2.684, 3.1], [9.401, 0.875, 10.546], [3.974, 6.086, 12.895], [6.975, 1.17, 7.289], [10.491, 1.04, 6.783], [3.828, 11.016, 4.617], [10.208, 10.329, 2.173], [0.175, 5.526, 2.936]]}}, "structure_relaxed_by_dft": {"cubic_cell_side_angstrom": 14.051, "positions_angstrom": {"Ge": [[12.102, 6.224, 11.59], [1.983, 12.801, 4.759], [0.2, 0.344, 1.154], [3.911, 1.051, 9.356], [10.636, 5.509, 0.535], [7.212, 2.772, 3.983], [13.549, 7.122, 8.362], [7.03, 11.194, 5.079], [5.872, 2.756, 1.158], [4.226, 13.133, 7.751], [7.096, 5.544, 7.05], [3.476, 6.812, 7.22], [0.191, 9.602, 5.456], [5.368, 7.791, 0.058], [6.339, 3.229, 6.278], [10.208, 13.721, 8.78], [0.572, 6.295, 11.747], [10.381, 4.618, 4.102], [8.272, 8.79, 2.798], [2.798, 5.042, 0.681], [3.136, 12.175, 1.37], [7.473, 1.904, 9.564], [11.417, 3.335, 7.4], [0.685, 11.747, 12.236], [7.098, 8.34, 11.669], [9.108, 9.725, 8.57], [11.066, 13.473, 0.357], [5.514, 3.478, 12.098], [13.211, 0.388, 6.967], [6.826, 7.268, 9.327], [3.352, 9.444, 6.3], [12.585, 12.81, 11.72], [6.939, 11.443, 10.172], [12.988, 9.337, 0.053], [2.102, 8.202, 12.496], [12.765, 3.79, 3.801], [8.653, 12.196, 2.431], [2.571, 9.323, 2.226], [3.047, 4.23, 7.191], [2.774, 12.757, 11.461], [10.76, 10.575, 4.923], [0.642, 3.586, 7.038], [13.181, 4.97, 0.892], [10.364, 4.181, 9.625], [4.05, 5.16, 3.902]], "Se": [[8.694, 9.172, 5.318], [4.705, 7.941, 2.314], [1.223, 9.978, 7.521], [13.467, 5.556, 6.443], [5.325, 9.699, 12.709], [2.023, 14.019, 6.806], [3.676, 11.551, 9.636], [4.069, 2.938, 5.35], [8.851, 9.995, 11.172], [8.463, 12.204, 8.136], [12.231, 13.527, 2.381], [2.021, 0.856, 10.832], [1.944, 8.217, 4.465], [3.847, 2.674, 14.013], [6.592, 9.633, 8.374], [7.492, 3.073, 13.577], [11.02, 6.601, 9.455], [0.05, 2.186, 5.085], [12.48, 2.737, 1.642], [5.42, 6.61, 5.505], [11.35, 3.968, 11.814], [11.155, 11.466, 13.088], [4.118, 3.424, 9.16], [6.671, 10.911, 2.441], [7.652, 7.222, 13.785], [5.802, 0.975, 11.02], [14.006, 11.631, 4.256], [7.866, 4.228, 9.939], [13.862, 9.578, 11.699], [10.482, 6.587, 2.753], [1.01, 5.533, 9.543], [6.062, 1.033, 2.756], [4.466, 6.773, 9.459], [12.233, 12.568, 9.338], [4.204, 12.981, 13.331], [13.503, 2.256, 8.687], [0.858, 4.294, 13.186], [2.131, 0.243, 2.855], [11.064, 7.659, 13.261], [0.733, 11.76, 0.565], [8.63, 13.09, 4.59], [1.122, 7.753, 0.751], [9.486, 5.317, 6.184], [12.114, 0.846, 12.774], [6.257, 4.678, 2.656], [8.758, 13.829, 0.692], [12.172, 8.524, 5.304], [9.409, 2.652, 3.131], [9.464, 1.006, 10.575], [4.055, 6.177, 12.892], [7.006, 1.189, 7.335], [10.559, 1.0, 6.832], [3.869, 11.454, 4.704], [10.273, 10.389, 2.275], [0.218, 5.448, 3.013]]}}, "run_times": ["melt and quench on a learned NEP in LAMMPS, and an anneal on PET-MAD-S 1.6, 6 runs (100 atoms): 1,079 to 1,331 s each on 4 vCPUs (AMD EPYC).", "r²SCAN+rVV10 relaxation in VASP, 6 runs (100 atoms): 503 to 669 s each on 16 vCPUs (AMD EPYC, Intel Xeon).", "r²SCAN response to a field in VASP, 4 runs (100 atoms): 1,358 to 2,165 s each on 16 vCPUs (AMD EPYC, Intel Xeon).", "r²SCAN+rVV10 force constants in VASP, 4 runs (100 atoms): 426 to 824 s each on 16 vCPUs (AMD EPYC, Intel Xeon).", "r²SCAN+rVV10 elastic constants in VASP, 6 runs (100 atoms): 595 to 1,109 s each on 16 vCPUs (AMD EPYC).", "HSE06 levels in VASP, 4 runs (100 atoms): 145 to 193 s each on 16 vCPUs (AMD EPYC).", "r²SCAN optical spectrum in VASP, 4 runs (100 atoms): 332 to 570 s each on 16 vCPUs (AMD EPYC)."]}